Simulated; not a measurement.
{"formula": "Mo2Fe3Ni", "space_group": "P6_3/mmc", "property": "magnetocrystalline anisotropy and orbital moments", "method": {"name": "r²SCAN with spin–orbit coupling, in the projected form, by second variation, summed by tetrahedra, without the spins' canting", "program": "dft", "known_error": "On 20 ferromagnetic metals in our tests, given their measured structures and orders, it had the measured easy direction for 16 and the anisotropy constant within a factor of two for 10, but another order can reverse its sign. r²SCAN has no unique form for spins that can tilt. On 60 random magnets with small cells, in the DFT code but with smearing, older PAW data and coarser k-meshes, the spin–orbit part in its multicollinear form, which we trust less, differed from the projected form's by a median of 21%, and had the other sign for 6."}, "notes": ["The anisotropy is for 0 K, and includes the dipolar energy. We haven't tested the orbital moments against measurements.", "The remaining notes are on the crystal's structure and ground state.", "r²SCAN puts the magnetic metals Cr, Fe and Co too low in energy beside many of their compounds, so one that has been made can seem unstable, most of all where that element is among its competing phases.", "r²SCAN can give a metal moments that are too large, or that the real one lacks, and can choose the wrong order."], "values": {"anisotropy_constant_MJ_per_m3": 1.33, "anisotropy_energy_meV_per_magnetic_atom": 0.21, "easy_axis": "c", "direction_is_clear_of_the_k_point_error": true, "orbital_moments_μB": {"spins along c": {"Mo": -0.007, "Fe": 0.058}, "spins along a": {"Mo": -0.002, "Fe": 0.054}}}, "structure": {"cell": {"a": 4.693, "c": 7.893}, "sites": [["Mo", "4f", "1/3", "2/3", 0.0591], ["Fe", "6h", 0.8306, 0.6612, 0.25], ["Ni", "2a", 0, 0, 0]], "relaxed_in": "r²SCAN", "starting_structure": "a calculated one from the Alexandria database"}, "ground_state": {"method": "r²SCAN", "program": "dft", "energy_above_hull_meV_per_atom": 150, "magnetic_order": "antiferromagnetic"}, "notes_on_the_results": {"notes": ["In the calculated order, spins are parallel out to 4.06 Å, and opposed in all of the Fe–Fe pairs at 4.18 Å and in none at 4.69 Å. The real crystal's pattern can be another.", "Spin–orbit coupling is added to the collinear state by second variation. In r²SCAN the spin moments within atomic spheres are Mo ±0.22, Fe ±2.46 μB.", "The easy axis is c. Spins at right angles to it, along a, cost 0.208 meV per magnetic atom more, so K = 1.33 MJ/m³, to within about 0.08 from the k-points and how they are summed.", "In meV per magnetic atom, the energy along a less that along c is made of +0.316 from spin–orbit coupling in second variation with smearing, +0.021 from removing the smearing and −0.129 from the dipolar fields between the atoms (without a sample's shape). Half the change in each element's spin–orbit energy is Mo +0.020, Fe +0.308, Ni −0.021. That splits what two elements cause together equally between them, and would add up to the first part if second order were exact.", "Orbital moments are means over a site's atoms, projected on orthogonalised (Löwdin) atomic orbitals, in second variation, and positive where parallel to the atom's spin.", "The dipolar part is summed over the spin density of the run without spin–orbit coupling. It leaves out each atom's field on itself, taking an atom to be all the points that lie nearest to it. With touching spheres as the atoms, it would be −0.128 meV per magnetic atom, in place of −0.129.", "In its projected form, r²SCAN sees the spin density only along the direction that is being tested, so a tilt of the spins away from that direction has no exchange field. Symmetry lets the spins cant when they lie along some of these directions. The projected form leaves out the energy of that canting, which can exceed the whole anisotropy, and reverse its sign.", "The finest k-mesh has 8,640 points. The directions' energies are summed on it by tetrahedra, which have no smearing but converge more slowly with the k-mesh. The density, the spin and orbital moments and the elements' shares have a Gaussian smearing of 0.1 eV. The PAW data and the cutoff, of 561 eV, are the defaults of the DFT code."]}, "run_times": {"this_property": ["r²SCAN single point (12 atoms, 320 k-points, spin-polarised): 40 s on 4 vCPUs (Intel Xeon).", "NumPy and SciPy, dipolar sum over the spin density: 5 s on 4 vCPUs (Intel Xeon).", "r²SCAN single point with force-theorem magnetic anisotropy, continued from the converged state, 2 runs (12 atoms, 320 k-points, spin-polarised): 6.5 min (2,560-point k-mesh for the non-self-consistent bands) and 16 min (8,640-point k-mesh for the non-self-consistent bands) on 4 vCPUs (Intel Xeon).", "Together these used 93 vCPU-minutes."]}}